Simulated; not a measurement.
{"formula": "LaRh2Zn4", "space_group": "P4_2/mnm", "property": "Bader charges", "method": {"name": "r²SCAN, with Bader's analysis of the density", "program": "our DFT code", "known_error": "In our tests on over 100 crystals, our DFT code's and VASP's mean charges of an element differed by 0.01 e in the median, and by about 0.3 e at most, in perchlorates, where our DFT code's match a calculation with all the electrons."}, "notes": ["A Bader charge is not an oxidation state: in a salt it's usually smaller, and in an alloy it also counts how the atoms share the space.", "Our own script averages the atoms' charges, and gives any maximum of the density on a bond between two like atoms of a non-metal or metalloid to those atoms.", "Electrons between the atoms, as in an electride, count as an atom's unless the density has a maximum there."], "values": {"mean_charges_e": {"La": 1.53, "Rh": -1.02, "Zn": 0.13}, "mean_basin_volumes_Å3": {"La": 20.8, "Rh": 20.9, "Zn": 14.0}}, "structure": {"cell": {"a": 7.672, "c": 4.034}, "sites": [["La", "2a", 0, 0, 0], ["Rh", "4f", 0.2884, 0.2884, 0], ["Zn", "8i", 0.1468, 0.5929, 0]], "relaxed_in": "r²SCAN", "starting_structure": "a calculated one from the Alexandria database"}, "ground_state": {"method": "r²SCAN", "program": "our DFT code", "energy_above_hull_meV_per_atom": 40, "magnetic_order": "none"}, "run_times": {"this_property": ["Our DFT code, r²SCAN single point with Bader charges (14 atoms, 384 k-points): 28 s on 4 vCPUs (AMD EPYC)."]}}